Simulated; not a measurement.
{"formula": "TiNi2Zn", "space_group": "P4/mmm", "property": "electric field gradients and quadrupole couplings", "method": {"name": "r²SCAN", "program": "our DFT code", "known_error": "In our tests on 74 crystals, 83 quadrupole couplings of various elements lay typically 10% from the measured ones, and within 25% four times in five, though small ones can be far off."}, "notes": ["The gradients are for atoms at rest. Vzz is the tensor's principal value of largest size. A coupling is the size of eQVzz/h, for the isotope's tabulated quadrupole moment Q (Stone, IAEA, INDC(NDS)-0833, 2021).", "The gradient at Ni is less sure than the known error says. In our repeats of gradients over 0.3 × 10²¹ V/m² that passed our other checks, our DFT code's and VASP's sizes differed by over a quarter at 17 of 48 sites of Ni and 12 of 44 of Ir, against 4% of all others."], "caution": "Some of these results are doubtful; see the notes after them.", "values": {"sites": {"Ti": {"Vzz_1e21_V_per_m2": 0.64, "asymmetry": 0.0, "isotope": "49Ti", "quadrupole_coupling_size_MHz": 3.82, "highest_NQR_line_MHz": 0.819}, "Ni": {"Vzz_1e21_V_per_m2": -1.17, "asymmetry": 0.0, "isotope": "61Ni", "quadrupole_coupling_size_MHz": 4.58, "highest_NQR_line_MHz": 2.29}, "Zn": {"Vzz_1e21_V_per_m2": -2.55, "asymmetry": 0.0, "Vzz_axis": "along c (towards a neighbouring Ti)", "isotope": "67Zn", "quadrupole_coupling_size_MHz": 7.53, "highest_NQR_line_MHz": 2.26}}}, "structure": {"cell": {"a": 2.99, "c": 5.593}, "sites": [["Ti", "1a", 0, 0, 0], ["Ni", "2h", 0.5, 0.5, 0.2497], ["Zn", "1b", 0, 0, 0.5]], "relaxed_in": "r²SCAN", "starting_structure": "a calculated one from the Alexandria database"}, "ground_state": {"method": "r²SCAN", "program": "our DFT code", "energy_above_hull_meV_per_atom": 61, "magnetic_order": "none"}, "notes_on_the_results": {"notes": ["At Ti and Ni, a coarser mesh of k-points may change the gradient by up to a quarter, or by 0.04 × 10²¹ V/m² where it is small.", "The remaining notes are on the crystal's structure and ground state.", "The crystal lies 61 meV per atom above another structure of this formula, one from the Materials Project in space group Fm-3m."]}, "run_times": {"this_property": ["Our DFT code, r²SCAN single point with electric field gradients (4 atoms, 20,384 k-points): 41 s on 16 vCPUs (Intel Xeon).", "Our DFT code, r²SCAN single point with electric field gradients (4 atoms, 7,938 k-points): 65 s on 4 vCPUs (Intel Xeon).", "Together these used 15 vCPU-minutes."]}}